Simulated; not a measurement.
{"formula": "KNa3Au2Sb2", "space_group": "Pm", "property": "electric field gradients and quadrupole couplings", "method": {"name": "r²SCAN+rVV10", "program": "dft", "known_error": "These runs use's own PAW data, which differ from the ground state's."}, "notes": ["The gradients are for atoms at rest. Vzz is the tensor's principal value of largest size. A coupling is the size of eQVzz/h, for the isotope's tabulated quadrupole moment Q (Stone, IAEA, INDC(NDS)-0833, 2021). A site's number counts its element's sites in the structure's order.", "Spin–orbit coupling is left out, which can move the gradients at and beside Au and Sb. In our tests it moved some heavy elements' by next to nothing, and Bi's in Bi₂Se₃ by over half.", "The remaining notes are on the crystal's structure and ground state.", "Without spin–orbit coupling, a narrow gap in r²SCAN+rVV10 of a compound of Sb, Te, Hg or Tl can be too wide as well as too narrow.", "With spin–orbit coupling a gap in r²SCAN+rVV10 is usually too narrow, so it needn't be nearer the real one than the gap without."], "caution": "Some of these results are doubtful; see the notes after them.", "structure": {"cell": {"a": 5.863, "b": 5.923, "c": 6.429, "beta": 103.01}, "sites": [["K", "1a", 0, 0, 0], ["Na", "1a", 0.3685, 0, 0.6616], ["Na", "1b", 0.071, 0.5, 0.3189], ["Na", "1b", 0.699, 0.5, 0.6452], ["Au", "2c", 0.5422, 0.2531, 0.1614], ["Sb", "1a", 0.8106, 0, 0.4618], ["Sb", "1b", 0.2622, 0.5, 0.8605]], "relaxed_in": "r²SCAN+rVV10", "starting_structure": "a calculated one from the Open Quantum Materials Database"}, "values": {"sites": {"K": {"Vzz_1e21_V_per_m2": -1.13, "asymmetry": 0.17, "isotope": "39K", "quadrupole_coupling_size_MHz": 1.65, "highest_NQR_line_MHz": 0.828}, "Na1": {"Vzz_1e21_V_per_m2": -0.51, "asymmetry": 0.75, "isotope": "23Na", "quadrupole_coupling_size_MHz": 1.27, "highest_NQR_line_MHz": 0.694}, "Na2": {"Vzz_1e21_V_per_m2": -0.38, "asymmetry": 0.49, "isotope": "23Na", "quadrupole_coupling_size_MHz": 0.946, "highest_NQR_line_MHz": 0.492}, "Na3": {"Vzz_1e21_V_per_m2": -0.37, "asymmetry": 0.81, "isotope": "23Na", "quadrupole_coupling_size_MHz": 0.92, "highest_NQR_line_MHz": 0.508}, "Au": {"Vzz_1e21_V_per_m2": -42.4, "asymmetry": 0.49, "Vzz_axis": "towards a neighbouring Sb", "isotope": "197Au", "quadrupole_coupling_size_MHz": 560, "highest_NQR_line_MHz": 291}, "Sb1": {"Vzz_1e21_V_per_m2": -16.9, "asymmetry": 0.13, "isotope": "121Sb", "quadrupole_coupling_size_MHz": 222, "highest_NQR_line_MHz": 66.5}, "Sb2": {"Vzz_1e21_V_per_m2": 10.3, "asymmetry": 0.97, "isotope": "121Sb", "quadrupole_coupling_size_MHz": 135, "highest_NQR_line_MHz": 35.8}}}, "ground_state": {"method": "r²SCAN+rVV10", "program": "dft", "energy_above_hull_meV_per_atom": 18, "magnetic_order": "none"}, "notes_on_the_results": {"notes": ["By Löwdin's projections in the DFT code, Au's d orbitals hold 9.78 electrons, and dxy + dx²−y² − (dxz + dyz)/2 − dz² is +0.13, with z along the axis of Vzz. These counts move charge from anions to cations, so they compare only between sites with like neighbours, and to about 0.03 electron. A positive imbalance makes Vzz more positive, but uneven p orbitals, which aren't counted, often outweigh it.", "The gradient at Au is less sure than the known error says. Those of linear gold(I) were 11 to 38% too small, and those of square-planar gold(III) up to 1.9 mm/s off, most of all where the measured one is near zero.", "Where the asymmetry is near 1, Vzz's sign and axis say little."]}, "run_times": {"this_property": ["r²SCAN+rVV10 single point with electric field gradients (8 atoms, 200 k-points): 14 s on 4 vCPUs (Intel Xeon).", "r²SCAN+rVV10 single point (8 atoms, 200 k-points): 64 s on 4 vCPUs (Intel Xeon).", "Together these used 5.2 vCPU-minutes."]}}